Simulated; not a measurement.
{"formula": "C7H8Cl3N", "space_group": "P2_1/c", "property": "effective masses", "method": {"name": "r²SCAN+rVV10 without spin–orbit coupling or phonons, as the bare bands' conductivity masses, averaged over each edge's carriers at 300 K", "program": "The DFT code and BoltzTraP2 26.3.1"}, "notes": ["A carrier's mass is the harmonic mean over directions.", "The distance to the next band is the least at one k-point, among the states within 0.1 eV of the edge.", "A density-of-states mass gives the effective density of states at 300 K, and can lie under the conductivity mass where a band isn't parabolic.", "Coordinates of k are in the reciprocal axes of the conventional cell.", "The remaining notes are on the crystal's structure and ground state.", "In a crystal of molecules, the gap in r²SCAN+rVV10 was typically 35 to 45% narrower than by G₀W₀ in our tests."], "caution": "Some of these results are doubtful; see the notes after them.", "values": {"electron_mass_mₑ": 8.3, "electron_masses_by_direction_mₑ": {"at 15° from the normal to the ab plane": 5.6, "along b": 8.8, "at 15° from a": 15}, "electron_density_of_states_mass_mₑ": 7.0, "effective_density_of_conduction_states_at_300_K_per_cm3": 4.7e+20, "conduction_bottom_at": "zone-boundary point k = (0.5, 0, 0)", "distance_to_the_next_conduction_band_eV": 0.0, "hole_mass_mₑ": 19, "hole_masses_by_direction_mₑ": {"along b": 16, "at 8° from the normal to the ab plane": 18, "at 8° from a": 26}, "hole_density_of_states_mass_mₑ": 10, "effective_density_of_valence_states_at_300_K_per_cm3": 8e+20, "valence_top_at": "Γ", "distance_to_the_next_valence_band_eV": 0.0}, "structure": {"cell": {"a": 7.113, "b": 14.447, "c": 8.341, "beta": 98.11}, "sites": [["C", "4e", 0.01, 0.1751, 0.3341], ["C", "4e", 0.1034, 0.6047, 0.2385], ["C", "4e", 0.212, 0.1633, 0.4042], ["C", "4e", 0.2483, 0.72, 0.7047], ["C", "4e", 0.2937, 0.6226, 0.292], ["C", "4e", 0.3076, 0.6218, 0.6925], ["C", "4e", 0.3666, 0.7108, 0.2759], ["H", "4e", 0.0264, 0.1877, 0.9015], ["H", "4e", 0.0431, 0.537, 0.2529], ["H", "4e", 0.2097, 0.5815, 0.6075], ["H", "4e", 0.2779, 0.1076, 0.3448], ["H", "4e", 0.2903, 0.228, 0.4029], ["H", "4e", 0.3853, 0.5681, 0.3481], ["H", "4e", 0.4521, 0.6159, 0.664], ["H", "4e", 0.5137, 0.7262, 0.3207], ["N", "4e", 0.0659, 0.7405, 0.651], ["Cl", "4e", 0.218, 0.132, 0.615], ["Cl", "4e", 0.2275, 0.0987, 0.9969], ["Cl", "4e", 0.3064, 0.5696, 0.889]], "relaxed_in": "r²SCAN+rVV10", "starting_structure": "a measured one from the Crystallography Open Database"}, "ground_state": {"method": "r²SCAN+rVV10", "program": "dft", "energy_above_hull_meV_per_atom": 182, "magnetic_order": "none"}, "notes_on_the_results": {"notes": ["A check of the slopes at some points suggests that the interpolation makes the holes about 9% too heavy."], "on_the_method": {"known_error": "We have no test on crystals of molecules or on bands as narrow as its electrons' and holes', whose masses depend strongly on the functional, and whose real carriers often hop as small polarons."}}, "run_times": {"this_property": ["r²SCAN+rVV10 single point with band energies, 6 runs (76 atoms, 12 k-points): from 15 s (bands at 2 k-points) to 2.8 min (bands at 320 k-points) on 16 vCPUs, summing to 6.6 min.", "BoltzTraP2, band interpolation and Boltzmann transport (76 atoms, 16 bands, 228 irreducible k-points): 5 s on 4 vCPUs (AMD EPYC).", "Together these used 1.8 vCPU-hours."]}}